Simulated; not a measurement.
{"formula": "AlV4Te8", "space_group": "F-43m", "property": "relaxed structure and formation energy", "method": {"name": "r²SCAN+rVV10", "program": "dft"}, "notes": ["A learned potential took the relaxation's first steps, and DFT finished it. No distortion of lower symmetry was looked for, except any that an order of spins or orbitals brings, so the crystal may be unstable against one.", "The values with spin–orbit coupling rest on a further run, with no atom moved and the spins started along c. All the others leave it out.", "The hull is built from a list of measured and predicted phases of these elements, in the same method. Most of those were relaxed by a learned potential and then loosely by DFT, which in a few left the potential's cell as it was.", "In our tests the cohesive energies of 22 transition metals missed by 0.4 eV per atom on average, and a compound carries its elements' errors in proportion.", "A label such as Te1 counts that element's sites, in the structure's order.", "The formation energy is relative to fcc Al, bcc V and trigonal Te.", "Our list of phases has no other structure of this formula, so none was compared.", "r²SCAN+rVV10 can choose the wrong magnetic order, or give one to a crystal that really has none."], "caution": "Some of these results are doubtful; see the notes after them.", "structure": {"cell": {"a": 11.102}, "sites": [["Al", "4a", 0, 0, 0], ["V", "16e", 0.3915, 0.3915, 0.3915], ["Te", "16e", 0.1362, 0.1362, 0.1362], ["Te", "16e", 0.6299, 0.6299, 0.6299]], "relaxed_in": "r²SCAN+rVV10", "before_relaxation": {"source": "a calculated one, made by putting other elements into a structure from the Materials Project or the Crystallography Open Database and relaxing it with the learned potential PET-OMat", "space_group": "F-43m", "cell": {"a": 11.114}, "sites": [["Al", "4a", 0, 0, 0], ["V", "16e", 0.3943, 0.3943, 0.3943], ["Te", "16e", 0.1375, 0.1375, 0.1375], ["Te", "16e", 0.631, 0.631, 0.631]]}}, "values": {"formation_energy_eV_per_atom": -0.543, "energy_above_hull_meV_per_atom": 19, "cohesive_energy_eV_per_atom": 3.89, "band_gap_eV": 0.14, "gap_is_direct": true, "least_direct_gap_eV": 0.14, "density_g_per_cm3": 6.08, "volume_Å3_per_atom": 26.32, "magnetic_order": "ferromagnetic", "kind_of_order_is_decided_in_this_method": true, "net_moment_μB_per_formula_unit": 7.0, "formation_energy_with_spin_orbit_eV_per_atom": -0.537, "band_gap_with_spin_orbit_eV": 0.0, "dimensions_of_bonding": 3, "is_polar": false, "nearest_neighbours_Å": {"Al–Te": 2.62, "V–Te": 2.67}, "neighbours": {"Al": "4 Te at 2.62 Å [AlTe₄ tetrahedron]", "V": "6 Te (3 at 2.67 and 3 at 2.87 Å) [VTe₆ octahedron, angles 77 to 100°]", "Te1": "1 Al at 2.62 Å and 3 V at 2.87 Å", "Te2": "3 V at 2.67 Å"}, "shortest_distances_of_other_pairs_Å": {"V–V": 3.41}, "lowest_mixture_of_other_formulas": [{"formula": "V3Te4", "space_group": "C2/m", "share_of_atoms": 0.404, "formation_energy_eV_per_atom": -0.595, "structure_is_from": "the Materials Project"}, {"formula": "VTe2", "space_group": "Pa-3", "share_of_atoms": 0.404, "formation_energy_eV_per_atom": -0.547, "structure_is_by_analogy": true}, {"formula": "Al2Te3", "space_group": "P2_1/c", "share_of_atoms": 0.192, "formation_energy_eV_per_atom": -0.526, "structure_is_from": "the Materials Project"}], "energy_above_that_mixture_meV_per_atom": 19}, "notes_on_the_results": {"notes": ["Through its 4 Te, Al shares corners with 12 V. Through its 6 Te, V shares edges with 6 V, and corners with 3 Al.", "The relaxed crystal is itself among the listed phases, one built by analogy with a form of AlV₄S₈.", "A distortion to a lower symmetry strains the crystal by up to 0.8% and shifts atoms by up to 0.05 Å, which is averaged out in the structure that is given. Before that averaging, 3/4 of V has 6 Te at 2.66 to 2.88 Å and 1/4 has 6 Te (3 at 2.66 and 3 at 2.89 Å).", "The band gap is direct, at Γ. Both edges of the gap belong to the minority spin.", "With spin–orbit coupling any gap is at most 0.04 eV.", "Calculated moments can open a gap as narrow as this crystal's in one that is really a metal, as r²SCAN's do in TaSe₂, though a real gap may also be wider."], "on_the_method": {"known_error": "On compounds with a large volume per atom in our tests, it missed measured formation enthalpies by 0.06 eV per atom and volumes by 1.7% on average. Its competing phases and elements may have used any of our builds. Put on one zero, their energies agreed within 0.13 meV per atom in nine of ten, but about one magnetic run in fifty ended in another state."}}, "run_times": {"relaxation_and_ground_state": ["The learned potential PET-OMat, first guess at the structure, which DFT may not use (13 atoms): 6 s on 4 vCPUs (AMD EPYC).", "r²SCAN+rVV10 single point, 11 runs (13 atoms): from 10 s (5×5×5 k-mesh, light settings) to 31 s (4×4×4 k-mesh, spin-polarised, light settings) on 4 vCPUs (AMD EPYC), summing to 3.8 min.", "r²SCAN+rVV10 single point, 18 runs (spin-polarised): from 8 s (13 atoms, 128 k-points, light settings) to 59 s (26 atoms, 256 k-points) on 16 vCPUs (AMD EPYC), summing to 6.0 min.", "r²SCAN+rVV10 relaxation, 7 runs (spin-polarised): from 16 s (13 atoms, 5×5×5 k-mesh, 5 steps) to 74 s (26 atoms, 64 k-points, 6 steps) on 16 vCPUs (AMD EPYC), summing to 4.7 min.", "r²SCAN+rVV10 single point, 2 runs (spin-polarised, light settings): 29 s (26 atoms, 49 k-points) and 31 s (13 atoms, 98 k-points) on 16 vCPUs.", "r²SCAN+rVV10 single point with band energies, 3 runs (13 atoms, spin-polarised): from 13 s (50 k-points, bands at 12 k-points) to 30 s (5×5×5 k-mesh, bands at 62 k-points) on 16 vCPUs (AMD EPYC), summing to 57 s.", "r²SCAN+rVV10+SOC single point with band energies (13 atoms, 50 k-points, bands at 12 k-points): 45 s on 16 vCPUs (AMD EPYC).", "Together these used 3.8 vCPU-hours."]}}